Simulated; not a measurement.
{"formula": "Hf2RhZn", "space_group": "P4/mmm", "property": "optical response and colour of a metal", "method": {"name": "r²SCAN", "program": "dft", "known_error": "In our tests on 21 metals, its reflectance near 633 nm missed the measured one by 4 percentage points in the median, but by 19 to 28 in copper, TiN and AuAl₂, and in an earlier test by 38 in VN."}, "notes": ["The spectrum is that of independent particles, without local fields or spin–orbit coupling. The free electrons' damping isn't calculated, but taken as 0.1 eV. The transitions between bands are smeared by 0.1 eV, and their lifetimes, which would smooth peaks and dips, are left out.", "A reflectance is a flat surface's at normal incidence, and the colour is that of its mirror reflection in daylight. They and ε are means over polarisations. The film is free-standing and has that mean ε, and the sunlight is AM1.5G. The sphere is far smaller than the wavelength, and a value for a range is a mean over photon energy.", "The lowest plasmon is taken as the first energy at which ε₁ rises through zero with an ε₂ under 2, or under 5 if that zero is sharp. The strongest peak of energy loss can lie far higher. Over 8 eV ε₁ often grazes zero, so the plasmon can be many eV wide, and another zero could have counted. Its energy hasn't been tested against measurement."], "structure": {"cell": {"a": 3.299, "c": 6.418}, "sites": [["Hf", "2g", 0, 0, 0.2453], ["Rh", "1c", 0.5, 0.5, 0], ["Zn", "1d", 0.5, 0.5, 0.5]], "relaxed_in": "r²SCAN", "starting_structure": "a calculated one from the Alexandria database"}, "values": {"unscreened_plasma_energy_of_free_electrons_eV": 4.48, "least_unscreened_plasma_energy_over_polarisations_eV": 4.08, "polarisation_of_plasmon_and_onset": "across c", "lowest_plasmon_eV": 13.61, "interband_onset_eV": null, "reflectance_percent": {"450 nm": 49, "550 nm": 55, "633 nm": 53, "650 nm": 53}, "permittivity_at_633_nm": {"ε1": 1.5, "ε2": 21}, "interband_ε2": {"0.5 eV": 59, "0.75 eV": 39, "1 eV": 25, "1.25 eV": 25, "1.5 eV": 25, "2 eV": 21, "3 eV": 11, "5 eV": 11}, "colour_CIELAB": {"L*": 79, "a*": -2, "b*": 5, "C*": 6}, "sunlight_absorbed_by_an_opaque_piece_percent": 43, "daylight_through_a_10_nm_film_percent": 24, "width_of_hyperbolic_range_eV": 0.0, "absorption_of_a_small_sphere_in_water_um2_per_um3": {"400 to 700 nm": 17, "700 to 1350 nm": 5.7}, "mean_interband_ε2_from_800_to_2500_nm": 32}, "ground_state": {"method": "r²SCAN", "program": "dft", "energy_above_hull_meV_per_atom": 45, "magnetic_order": "none"}, "notes_on_the_results": {"notes": ["The free electrons' plasma energy is 4.48 eV (4.7 across c and 4.1 along c). The plasmon is given for light polarised across c, where the crystal conducts best. That polarisation's ε₁ first rises through zero at 1.79 eV, but with an ε₂ of 18 that is too damped to count as a plasmon. The lowest zero that is sharp, or has little loss, is the plasmon at 13.61 eV.", "Up to 8 eV, the mean ε₂ of the transitions between bands has a local peak of 15 at 4.4 eV. For light polarised across c, the ε₂ of the transitions between bands is already over 1 at 0.3 eV, the lowest energy that is looked at, so no onset is given. A clear window, in which it stays under 1 just above the plasmon, is looked for only where the plasmon lies under 5 eV.", "At 633 nm, by axis, ε is 2.6 + 19i across c and −0.57 + 25i along c. Depending on the polarisation, it reflects 51% across c and 58% along c, a contrast of 7 points.", "The absorption of a small sphere of it in water has no strong, clear peak between 0.5 and 5 eV, but rises to 46 μm² per μm³ by 5 eV. The sphere's plasmon needs ε₁ near −3.5 and a small ε₂.", "From 0.92 eV to 1.79 eV, ε₁ is negative for one polarisation and positive for another, and that is the widest of several such stretches. But to count as hyperbolic it has to be larger in size than ε₂ in both, and no such range is 0.05 eV wide. Within that stretch it comes nearest at 1.15 eV, where ε is −6.6 + 25i across c and 7.5 + 29i along c."]}, "run_times": {"this_property": ["r²SCAN single point with independent-particle optics (4 atoms, 968 k-points, 484-point k-mesh for the optics, 79 bands, k·p interpolation between the k-points): 37 s on 4 vCPUs (AMD EPYC)."]}}